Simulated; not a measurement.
{"formula": "Fe4Rh", "space_group": "C2/m", "property": "optical response and colour of a metal", "method": {"name": "r²SCAN", "program": "dft", "known_error": "In our tests on 21 metals, its reflectance near 633 nm missed the measured one by 4 percentage points in the median, but by 19 to 28 in copper, TiN and AuAl₂, and in an earlier test by 38 in VN."}, "notes": ["The spectrum is that of independent particles, without local fields or spin–orbit coupling. The free electrons' damping isn't calculated, but taken as 0.1 eV. The transitions between bands are smeared by 0.1 eV, and their lifetimes, which would smooth peaks and dips, are left out.", "A reflectance is a flat surface's at normal incidence, and the colour is that of its mirror reflection in daylight. They and ε are means over polarisations. The film is free-standing and has that mean ε, and the sunlight is AM1.5G. The sphere is far smaller than the wavelength, and a value for a range is a mean over photon energy. The dip is the lowest clear local minimum from 390 to 750 nm, and its place is only rough.", "These are the figures of the magnetic order that is given, and can change much with that order. The plasma energy and colour can be far off if the moments are false.", "The lowest plasmon is taken as the first energy at which ε₁ rises through zero with an ε₂ under 2, or under 5 if that zero is sharp. The strongest peak of energy loss can lie far higher. Over 8 eV ε₁ often grazes zero, so the plasmon can be many eV wide, and another zero could have counted. Its energy hasn't been tested against measurement.", "The remaining notes are on the crystal's structure and ground state.", "Another structure of this formula, one from Alexandria in space group I4/m, lies 47 meV per atom below the crystal.", "r²SCAN puts the magnetic metals Cr, Fe and Co too low in energy beside many of their compounds, so one that has been made can seem unstable, most of all where that element is among its competing phases.", "r²SCAN can give a metal moments that are too large, or that the real one lacks, and can choose the wrong order."], "caution": "The crystal's structure or ground state is in some doubt; see the notes after the results.", "values": {"unscreened_plasma_energy_of_free_electrons_eV": 5.76, "least_unscreened_plasma_energy_over_polarisations_eV": 5.67, "polarisation_of_plasmon_and_onset": "none, as they are those of the mean ε", "lowest_plasmon_eV": 8.85, "interband_onset_eV": null, "reflectance_percent": {"450 nm": 52, "550 nm": 55, "633 nm": 58, "650 nm": 59}, "permittivity_at_633_nm": {"ε1": -4.3, "ε2": 20}, "dip_in_reflectance": {"wavelength_nm": 440, "reflectance_percent": 52}, "interband_ε2": {"0.5 eV": 61, "0.75 eV": 46, "1 eV": 38, "1.25 eV": 31, "1.5 eV": 24, "2 eV": 19, "3 eV": 18, "5 eV": 6.7}, "plasmonic_quality_−ε1/ε2_at_633_nm": 0.22, "colour_CIELAB": {"L*": 79, "a*": 1, "b*": 3, "C*": 3}, "sunlight_absorbed_by_an_opaque_piece_percent": 36, "daylight_through_a_10_nm_film_percent": 23, "width_of_hyperbolic_range_eV": 0.0, "absorption_of_a_small_sphere_in_water_um2_per_um3": {"400 to 700 nm": 14, "700 to 1350 nm": 4.7}, "mean_interband_ε2_from_800_to_2500_nm": 39}, "structure": {"cell": {"a": 11.891, "b": 4.08, "c": 2.594, "beta": 97.97}, "sites": [["Fe", "4i", 0.2031, 0, 0.8032], ["Fe", "4i", 0.3978, 0, 0.5905], ["Rh", "2a", 0, 0, 0]], "relaxed_in": "r²SCAN", "starting_structure": "a calculated one from the Alexandria database"}, "ground_state": {"method": "r²SCAN", "program": "dft", "energy_above_hull_meV_per_atom": 54, "magnetic_order": "ferromagnetic"}, "notes_on_the_results": {"notes": ["The free electrons' plasma energy is 5.76 eV (5.9 along c, 5.7 along b and 5.7 perpendicular to the bc plane). With the transitions between bands, the lowest plasmon lies at 8.85 eV, where the mean ε₁ rises through zero and ε₂, with the free electrons' part, is 1.9.", "The mean ε₂ of the transitions between bands is already over 1 at 0.3 eV, the lowest energy that is looked at, so no onset is given. A clear window, in which it stays under 1 just above the plasmon, is looked for only where the plasmon lies under 5 eV.", "At 633 nm, depending on the polarisation, the reflectance runs from 54 to 60%, a contrast of 6 points.", "The absorption of a small sphere of it in water has no strong, clear peak between 0.5 and 5 eV, but rises to 78 μm² per μm³ by 5 eV. The sphere's plasmon needs ε₁ near −3.5 and a small ε₂.", "From 2.30 eV to 2.93 eV, ε₁ is negative for one polarisation and positive for another, and that is the widest of several such stretches. But to count as hyperbolic it has to be larger in size than ε₂ in both, and no such range is 0.05 eV wide. Within that stretch it comes nearest at 2.48 eV, where ε is −3.2 + 17i along a and 1.4 + 18i perpendicular to the ab plane.", "The remaining notes are on the crystal's structure and ground state.", "The ground state leaves out spin–orbit coupling, which is strong on Rh, and can change or remove the moments, and with them the order and any gap."]}, "run_times": {"this_property": ["r²SCAN single point with independent-particle optics (5 atoms, 1,536 k-points, 768-point k-mesh for the optics, 96 bands, k·p interpolation between the k-points, spin-polarised): 99 s on 16 vCPUs (Intel Xeon)."]}}